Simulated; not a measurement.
{"fragment": "Ti(C6H6)2", "formula": "TiC12H12", "abbreviations": {"C6H6": "benzene, C6H6"}, "face": "C54-TiSi₂(131)", "about": "Part of a network of reactions for the thermal atomic layer deposition of TiSi2 on itself. The slab was cut from the crystal at rev-vdW-DF2's lattice (a = 4.805, b = 8.267, c = 8.541 Å), and is 7.5 Å thick, with its lowest 50% of atoms held and Si and Ti outermost. In rev-vdW-DF2 its surface energy is 10% above that of the lowest face that was tried, (111), at chemical potentials midway between those of the film's equilibria with its two neighbouring solids. In rev-vdW-DF2's tests of this slab with Cl, CO and an adatom, a finer k-mesh than the energies' moved an energy of adsorption by up to 0.01 eV (0.8%), a wider cell (where the site was the same) by 0.008 eV (0.5%), and more held layers by 0.01 eV (0.7%), where the percentages are of those energies' mean size. By rev-vdW-DF2's static energies this ending would take up more Si even at the film's Si-poor limit, so a lone fragment here binds to a face that would probably be partly covered. The film is taken to be this form of the crystal, though it may grow in another, or be amorphous.", "method": "Plane-wave PAW DFT. rev-vdW-DF2 made the structures and vibrations, from starts that learned potentials proposed, and r²SCAN+rVV10, optB88-vdW and RPBE are single points on those structures. optB88-vdW is close kin to rev-vdW-DF2, so their agreement shows little, and RPBE has no dispersion, so it binds large fragments too weakly. A star marks what is adsorbed. Each fragment is alone in its cell on a clean face, where a film that grows is crowded and rough. Energies are electronic, with no zero-point energy unless they say so. The slab is Ti40Si80, with its lowest 60 atoms held, in a cell of 1.84 nm² by 27.5 Å, with a dipole correction. Its k-mesh is 2×2 shifted for structures and 3×3 for energies, which are extrapolated from a Gaussian smearing of 0.2 eV. Each energy had a search for lower electronic states. rev-vdW-DF2's also tested for a magnet, and the other methods have spin only where it found one. Free molecules and solids were relaxed in rev-vdW-DF2 too, in cells and meshes of their own, and each method has one cutoff for them and the slab. Atoms count as bonded within 1.22 times the sum of their covalent radii plus 0.1 Å, and hollows of different stacking aren't told apart. Wavenumbers are with the slab held still, so by the reduced mass the stretch of a bond to one of its atoms is too low, by up to about half where that atom is much the lighter.", "search": "The learned potential PET-MAD relaxed 112 starts, which were made by bringing the free molecule down onto the face, so a form that lies behind a barrier isn't among them. It then tried 96 changes to the lowest. Another learned potential relaxed 144 more starts. DFT relaxed 4 of the proposed structures. Its metal stayed off the slab. ", "known_errors": ["Against 9 binding energies of H, O and small molecules on Ru, Rh and Ir, derived from measurements, the mean absolute error was 0.33 eV (29% of the mean size) in rev-vdW-DF2, 0.49 (43%) in r²SCAN+rVV10, 0.33 (29%) in optB88-vdW and 0.29 (25%) in RPBE. In rev-vdW-DF2, all of them were too strong. RPBE's error is mostly that of NH₃ and two alkanes, which it binds too weakly or not at all. In rev-vdW-DF2, 7 differences between them of over 0.2 eV (0.61 on average) were 25% off, and 100% had the right sign. So rev-vdW-DF2 missed our pass mark (0.2 eV and 25%, with differences under 50% off and 85% right in sign). Trends between faces are barely tested. No measured case had a halogen, a precursor or a large ligand, or was on Mo or a compound.", "In all 26 whole reactions that were checked against tabulated enthalpies (of metal halides, carbonyls and RuO₄), all four methods put the way from the gaseous precursor to the film too far uphill, by a mean 1.6 to 1.9 eV a molecule (47% to 57% of the mean size). Their spread doesn't show this error, and how it's shared among the steps is unknown.", "A random 75 early fragments were searched again, about three times as hard and from another seed. In rev-vdW-DF2 that found a state over 0.1 eV lower (3% of a mean formation energy) in 6 of them, by at most 0.8 eV. The larger ones among them had had about 50 to 65 starts on PET-MAD, where later ones have 112."], "adsorption_energy_eV": {"reaction": "Ti(C6H6)2(g) → Ti(C6H6)2*", "rev-vdW-DF2": -1.41, "r²SCAN+rVV10": -1.49, "optB88-vdW": -1.49, "RPBE": -0.2, "range": "1.29 eV, 112% of their mean size (0.08 eV without RPBE)", "signs": "agree"}, "formation_energy_eV": {"reaction": "Ti(solid) + 12 CH4(g) → Ti(C6H6)2* + 18 H2(g)", "rev-vdW-DF2": 11.19, "r²SCAN+rVV10": 12.83, "optB88-vdW": 11.02, "RPBE": 14.24, "range": "3.22 eV, 26% of their mean size (1.81 eV without RPBE)", "signs": "agree"}, "desorption": {"about": "Whole, by detailed balance with an ideal gas, assuming that every collision sticks with no barrier, on 15 sites a nm². It may react sooner. The adsorbate's atoms vibrate harmonically on a rigid slab, with imaginary modes and those under 50 cm⁻¹ raised to that, which understates the entropy of what is loosely bound.", "°C": [200, 300, 400], "rev-vdW-DF2_zero_point_change_on_adsorbing_eV": 0.02, "free_energy_of_adsorption_at_10_Pa_eV": {"rev-vdW-DF2": [-0.13, 0.13, 0.38], "r²SCAN+rVV10": [-0.2, 0.06, 0.31], "optB88-vdW": [-0.21, 0.05, 0.3]}, "log10_rate_constant_per_s": {"rev-vdW-DF2": [2.4, 4.8, 6.5], "r²SCAN+rVV10": [1.6, 4.2, 6.0], "optB88-vdW": [1.6, 4.1, 5.9], "range": [0.8, 0.7, 0.6]}, "unbound_at_this_structure_or_too_weakly_bound_for_a_rate_in": ["RPBE"]}, "in_rev-vdW-DF2": {"bonded": "C to 1 Ti (×2)", "bonds_to_the_slab_Å": {"C2–Ti(s)": [2.64], "C12–Ti(s)": [2.35]}, "own_bonds_Å": {"Ti1–C2": 2.23, "Ti1–C4": 2.23, "C2–C4": 1.43, "Ti1–C6": 2.23, "C4–C6": 1.42, "Ti1–C8": 2.23, "C6–C8": 1.43, "Ti1–C10": 2.23, "C8–C10": 1.42, "Ti1–C12": 2.2, "C2–C12": 1.46, "C10–C12": 1.45, "Ti1–C14": 2.27, "Ti1–C16": 2.29, "C14–C16": 1.43, "Ti1–C18": 2.29, "C16–C18": 1.42, "Ti1–C20": 2.27, "C18–C20": 1.43, "Ti1–C22": 2.28, "C20–C22": 1.43, "Ti1–C24": 2.28, "C14–C24": 1.43, "C22–C24": 1.42}, "bader_charge_e": 0.01, "bader_charges_e": {"Ti1": 1.46, "C2": -0.26, "C4": -0.15, "C6": -0.15, "C8": -0.15, "C10": -0.18, "C12": -0.37, "C14": -0.15, "C16": -0.14, "C18": -0.14, "C20": -0.15, "C22": -0.13, "C24": -0.13}, "work_function_eV": {"clean": 4.37, "with_it": 3.46}, "d_band_centre_of_the_bonded_atoms_when_clean_eV": 0.95, "largest_move_of_a_slab_atom_Å": 0.13, "wavenumbers_cm-1": "28 31 43 48 51 67 69 90 128 255 302 318 388 404 409 411 419 444 476 541 591 593 595 600 619 675 706 720 736 766 771 781 797 828 844 852 891 915 949 956 961 983 988 996 1013 1084 1094 1104 1122 1123 1127 1281 1308 1335 1354 1371 1375 1401 1407 1411 1414 1462 1469 3046 3074 3094 3100 3101 3108 3110 3111 3118 3119 3124 3128", "poses_and_their_eV_above_it_on_the_structures_mesh": [["C to 1 Ti (×2)", 0.0], ["C to 1 Ti (×2); H to 1 Ti (×2)", 0.06], ["C to 1 Si and 1 Ti; C to 1 Ti (×2); C to 1 Si", 0.46]], "structure_Å": "Ti1 0.00 0.00 4.38; C2 0.79 -0.85 2.48; H3 1.79 -1.29 2.39; C4 -0.31 -1.65 2.92; H5 -0.17 -2.73 3.05; C6 -1.57 -1.05 3.20; H7 -2.41 -1.67 3.53; C8 -1.75 0.36 3.05; H9 -2.72 0.81 3.25; C10 -0.67 1.18 2.61; H11 -0.80 2.26 2.52; C12 0.63 0.59 2.36; H13 1.51 1.23 2.25; C14 0.14 1.62 5.97; H15 0.01 2.69 5.82; C16 1.43 1.03 5.83; H17 2.29 1.65 5.57; C18 1.60 -0.37 5.98; H19 2.58 -0.82 5.82; C20 0.47 -1.20 6.25; H21 0.59 -2.27 6.34; C22 -0.82 -0.60 6.42; H23 -1.68 -1.23 6.62; C24 -0.98 0.80 6.28; H25 -1.97 1.24 6.37; Ti(s) 0.46 0.16 0.06"}, "run_times": ["a search for a fragment's poses with the learned potential PET-MAD (145 atoms): 1,911 s on 16 vCPUs (Intel Xeon).", "relaxations with a learned potential, and not DFT (145 atoms): 69 s on one shared H100.", "rev-vdW-DF2 relaxation of a slab, 5 runs (120 to 145 atoms): 102 to 1,990 s each on 16 vCPUs (AMD EPYC, Intel Xeon).", "rev-vdW-DF2 single point on a slab, with a search for lower electronic states, 3 runs (120 to 145 atoms): 76 to 573 s each on 16 vCPUs (AMD EPYC, Intel Xeon).", "r²SCAN+rVV10 single point on a slab, with a search for lower electronic states, 2 runs (120 to 145 atoms): 217 to 338 s each on 16 vCPUs (AMD EPYC).", "optB88-vdW single point on a slab, with a search for lower electronic states, 2 runs (120 to 145 atoms): 125 to 185 s each on 16 vCPUs (AMD EPYC, Intel Xeon).", "RPBE single point on a slab, with a search for lower electronic states, 2 runs (120 to 145 atoms): 131 to 221 s each on 16 vCPUs (AMD EPYC, Intel Xeon).", "rev-vdW-DF2 force constants of an adsorbate by finite differences in the DFT code, 5 runs (145 atoms): 860 to 1,622 s each on 16 vCPUs (AMD EPYC)."]}